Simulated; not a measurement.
{"formula": "La3NiPt2In3", "space_group": "P-62m", "property": "phonon-limited electrical resistivity", "method": {"name": "Harmonic phonons and their coupling to the electrons by linear response in PBEsol, with spin–orbit coupling, and then the Boltzmann equation, whose result our own script scales to the converged plasma energy", "program": "dft", "known_error": "In our tests on 16 heavy metals it gave 0.6 to 1.3 times the measured resistivities, and typically 0.85 times."}, "notes": ["Ni and Pt are ordered here on sites with like surroundings, over which a real sample may mix them at random. The resistivity is the ordered model's. Scattering by disorder is left out, and can far outweigh the phonons', so the disordered alloy's may be many times higher.", "The mesh of phonons stands for a supercell 12 Å wide. The electrons' smearing of 0.4 eV, with which the phonons were calculated, can hide a weak charge-density wave. For the sums over the Fermi surface, the phonons and their coupling were interpolated onto a much denser mesh.", "The resistivity that is given without an axis is the inverse of the conductivity's mean over directions, the mean free path is a mean too, and the plasma energy a root mean square.", "In our tests on 19 superconductors, which were without spin–orbit coupling, λ in PBEsol missed the value inferred from experiment by a factor of 1.4 on average.", "It's in PBEsol since we don't run r²SCAN's linear response with spin–orbit coupling."], "caution": "Some of these results are doubtful; see the notes after them.", "structure": {"cell": {"a": 7.768, "c": 4.046}, "sites": [["La", "3f", 0.4159, 0, 0], ["Ni", "1a", 0, 0, 0], ["Pt", "2d", "1/3", "2/3", 0.5], ["In", "3g", 0.7642, 0, 0.5]], "relaxed_in": "r²SCAN", "starting_structure": "a guess, made by putting other elements into another crystal's structure, and relaxing or resizing it with learned potentials"}, "values": {"resistivity_300K_microohm_cm": 76, "resistivity_by_axis_300K_microohm_cm": {"a": 100, "c": 49}, "resistivity_rise_300K_percent_per_K": 0.35, "resistivity_77K_microohm_cm": 15, "resistivity_of_8nm_wire_along_best_of_three_axes_300K_microohm_cm": 57, "current_weighted_mean_free_path_300K_nm": 3.2, "drude_lifetime_300K_fs": 7.2, "electronic_thermal_conductivity_by_wiedemann_franz_300K_W_per_m_K": 9.7, "plasma_energy_eV": 3.0, "plasma_energy_by_axis_eV": {"a": 2.5, "c": 3.8}, "root_mean_square_fermi_speed_1e6_m_per_s": 0.29, "states_of_both_spins_at_fermi_level_per_eV_per_atom": 0.94, "electron_phonon_coupling_lambda": 0.6, "transport_electron_phonon_coupling": 0.64, "phonon_energy_below_which_half_of_the_transport_coupling_lies_meV": 11, "phonon_energy_below_which_half_of_the_resistivity_at_77K_lies_meV": 10}, "ground_state": {"method": "r²SCAN", "program": "dft", "energy_above_hull_meV_per_atom": 0, "magnetic_order": "none"}, "notes_on_the_results": {"notes": ["The values aren't for the structure given, but for the one to which it relaxes again in PBEsol without spin–orbit coupling, where its volume is 3.6% smaller.", "In μΩ cm, the resistivity is 1207 times the transport coupling, λ_tr, over the square of the plasma energy in eV, times 0.98 for how fully 300 K excites the phonons, and times 0.89 for the rest: the current favours the states that scatter least, and the bands change within kT of the Fermi level. The rise with temperature and the value at 77 K are by Ziman's formula, which at 77 K lay 10 to 80% above the full Boltzmann equation in our tests.", "The wire is a square one along c, the best of three directions at right angles, whose walls scatter every electron diffusely. Wires in other directions may differ: in our two tests on cubic metals, they gave up to 7% more in NiAl, and about twice as much in ReO₃.", "The mean free path isn't scaled to the converged plasma energy, and its convergence with the mesh for the Fermi surface wasn't checked. With an eighth of the points on the mesh for the Fermi surface, the resistivity comes out within 1%, and the wire's differs by 1%. The full mesh's density of states is within 3% of the converged one. The phonons' own mesh wasn't refined. At q = (0, 0, 0.5) and q = (0.5, 0, 0.5) in the reciprocal axes of the cell that is given, where a distortion would double the primitive cell, the phonons are merely interpolated, so an instability there could be missed.", "The Fermi level lies on a narrow peak, where the density of states is 36% above its mean over about 0.2 eV either way. The smeared phonons don't feel that peak, and scattering would wash it out, so λ may be too high. Spin fluctuations are left out, and if they are strong here they would add to the resistivity."]}, "run_times": {"this_property": ["PBEsol single point, 2 runs (9 atoms): 10 s (54 k-points) and 35 s (637 k-points) on 4 vCPUs (Intel Xeon).", "PBEsol relaxation (9 atoms, 225 k-points, 5 steps): 32 s on 4 vCPUs (Intel Xeon).", "PBEsol relaxation (9 atoms, 637 k-points, 5 steps): 12 s on 16 vCPUs (Intel Xeon).", "PBEsol+SOC DFPT electron–phonon coupling with its ground state, Boltzmann resistivity and Eliashberg equations (9 atoms, 324 k-points, 12-point q-mesh, 6,144-point fine k- and q-mesh): 61 min on 60 vCPUs (Intel Xeon).", "Together these used 61 vCPU-hours."]}}